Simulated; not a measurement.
{"formula": "La8SiP3Cl4", "space_group": "R-3m", "property": "relaxed structure and formation energy", "method": {"name": "r²SCAN+rVV10", "program": "dft"}, "notes": ["A learned potential took the relaxation's first steps, and DFT finished it. No distortion of lower symmetry was looked for, except any that an order of spins or orbitals brings, so the crystal may be unstable against one.", "The hull is built from a list of measured and predicted phases of these elements, in the same method. Most of those were relaxed by a learned potential and then loosely by DFT, which in a few left the potential's cell as it was.", "The states at the Fermi level are averaged over about 0.1 eV.", "A label such as La1 counts that element's sites, in the structure's order.", "Our list of phases has no other structure of this formula, so none was compared."], "structure": {"cell": {"a": 8.492, "c": 20.785}, "sites": [["La", "6c", 0, 0, 0.2585], ["La", "18h", 0.1651, 0.8349, 0.5906], ["Si", "3a", 0, 0, 0], ["P", "9e", 0.5, 0, 0], ["Cl", "3b", 0, 0, 0.5], ["Cl", "9d", 0.5, 0, 0.5]], "relaxed_in": "r²SCAN+rVV10", "before_relaxation": {"source": "a calculated one from the Alexandria database", "space_group": "R-3m", "cell": {"a": 8.5, "c": 21.139}, "sites": [["La", "6c", 0, 0, 0.26], ["La", "18h", 0.1648, 0.8352, 0.5921], ["Si", "3a", 0, 0, 0], ["P", "9e", 0.5, 0, 0], ["Cl", "3b", 0, 0, 0.5], ["Cl", "9d", 0.5, 0, 0.5]]}}, "values": {"formation_energy_eV_per_atom": -1.884, "energy_above_hull_meV_per_atom": 0, "cohesive_energy_eV_per_atom": 5.29, "band_gap_eV": 0.0, "states_at_fermi_level_per_eV_per_atom": 0.5, "unenhanced_sommerfeld_coefficient_mJ_per_K2_per_mol_of_atoms": 1.18, "density_g_per_cm3": 5.27, "volume_Å3_per_atom": 27.04, "magnetic_order": "none", "dimensions_of_bonding": 3, "is_polar": false, "nearest_neighbours_Å": {"La–P": 2.9, "La–Si": 2.94, "La–Cl": 3.07}, "neighbours": {"La1": "3 P at 2.90 Å and 3 Cl at 3.11 Å [LaP₃Cl₃ octahedron, angles 86 to 94°]", "La2": "2 P at 2.91 Å, 1 Si at 2.94 Å and 3 Cl (1 at 3.07 and 2 at 3.10 Å)", "Si": "6 La at 2.94 Å [octahedron, angles 86 to 94°]", "P": "6 La (2 at 2.90 and 4 at 2.91 Å)", "Cl1": "6 La at 3.07 Å", "Cl2": "6 La (4 at 3.10 and 2 at 3.11 Å)"}, "shortest_distances_of_other_pairs_Å": {"La–La": 3.97}, "lowest_mixture_of_other_formulas": [{"formula": "La2PCl", "space_group": "R-3m", "share_of_atoms": 0.625, "formation_energy_eV_per_atom": -2.011, "structure_is_from": "Alexandria"}, {"formula": "La6Si2PCl3", "space_group": "C2/m", "share_of_atoms": 0.375, "formation_energy_eV_per_atom": -1.671, "structure_is_from": "Alexandria"}], "energy_above_that_mixture_meV_per_atom": -1}, "notes_on_the_results": {"notes": ["Through its 3 P and 3 Cl, La1 shares edges with 12 La, and corners with 6 La (La–P/Cl–La 180°). Through its 2 P and 3 Cl, La2 shares edges with 8 La, and corners with 9 La (La–P/Cl–La 87 to 180°). That count leaves out Si.", "The formation energy is relative to double hcp La, diamond Si, black P (measured enthalpies usually start from red P or else from white P, which lies higher) and Cl₂ molecules.", "The relaxed crystal is itself among the listed phases, one from Alexandria.", "No lower state came from starting with parallel spins."], "on_the_method": {"known_error": "On compounds with a large volume per atom in our tests, it missed measured formation enthalpies by 0.06 eV per atom and volumes by 1.7% on average. Its competing phases and elements may have used any of our builds. Put on one zero, their energies agreed within 0.13 meV per atom in nine of ten, but about one magnetic run in fifty ended in another state."}}, "run_times": {"relaxation_and_ground_state": ["The learned potential PET-MAD, first guess at the structure, which DFT may not use (16 atoms): 16 s on 4 vCPUs (Intel Xeon).", "r²SCAN+rVV10 single point, 2 runs (16 atoms): 7 s (108 k-points, light settings) and 9 s (3×3×3 k-mesh, spin-polarised) on 4 vCPUs (AMD EPYC).", "r²SCAN+rVV10 single point, 3 runs (16 atoms): from 15 s (108 k-points, spin-polarised, light settings) to 19 s (8×8×8 k-mesh) on 16 vCPUs (Intel Xeon), summing to 52 s.", "r²SCAN+rVV10 relaxation (16 atoms, 108 k-points, 4 steps): 14 s on 16 vCPUs (Intel Xeon).", "r²SCAN+rVV10 single point with band energies (16 atoms, 5×5×5 k-mesh, bands at 65 k-points): 40 s on 16 vCPUs (Intel Xeon).", "Together these used 30 vCPU-minutes."]}}